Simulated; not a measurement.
{"formula": "Y2PtGe2", "space_group": "C2/m", "property": "orbital make-up of the electronic states", "method": {"name": "r²SCAN, with Löwdin's projections of the states", "program": "our DFT code", "known_error": "In our tests on 61 crystals, our DFT code and VASP agreed within 0.05 eV on a centre and 1 point on a share nine times in ten, but another choice of orbitals often changes a share by 10 to 60% of itself, and typically moves a centre by 0.1 eV, or by 0.3 for an early metal's d and 0.7 for a metal's p."}, "notes": ["Our DFT code projects the states on free atoms' orbitals, made orthogonal by Löwdin's method, and our own script averages over energy, so counts and shares are approximate.", "A shell's centre is the mean energy of the middle 80% of its filled states, over all its element's atoms, and its marks are the means around their 10% and 90% points. Its count includes its share of the bonds, so a formally empty shell has one too.", "Energies are from the Fermi level, and states are counted down to −12 eV, or −17 for Y 4d, Ge 4s and Ge 4p. A shell may have gaps between its marks, so its centre is a mean and needn't be a level. Weight in a distant band can pull a mark far out, and the centre too.", "Densities of states are of both spins, and are converged to about 5%, except beside narrow peaks and in dips. Those at the Fermi level are averaged over about 0.1 eV, so beside a steep edge they take in its tail.", "The rest of the states lies in shells that aren't named, such as most elements' outer s, or in no orbital, as between the atoms. Most metals' empty p shells aren't projected on, so their neighbours' counts and shares take in part of that weight.", "The d shell of Y is wide enough to take in part of the neighbours' states, so its weight in the filled states and at the Fermi level can be too high.", "These states are calculated without spin–orbit coupling, which would split Pt 5d."], "caution": "The crystal's structure or ground state is in some doubt; see the notes after the results.", "structure": {"cell": {"a": 10.455, "b": 4.337, "c": 10.4, "beta": 117.64}, "sites": [["Y", "4i", 0.0132, 0, 0.3301], ["Y", "4i", 0.1891, 0, 0.1129], ["Pt", "4i", 0.2701, 0, 0.6642], ["Ge", "4i", 0.357, 0, 0.4461], ["Ge", "4i", 0.4775, 0, 0.1133]], "relaxed_in": "r²SCAN", "starting_structure": "a calculated one from the Alexandria database"}, "values": {"filled_shells": {"Y 4d": {"electrons_per_atom": 2.1, "centre_eV": -2.67, "lower_mark_eV": -7.6, "upper_mark_eV": -0.4}, "Pt 5d": {"electrons_per_atom": 8.9, "centre_eV": -3.98, "lower_mark_eV": -5.3, "upper_mark_eV": -2.2}, "Ge 4s": {"electrons_per_atom": 1.4, "centre_eV": -9.15, "lower_mark_eV": -10.7, "upper_mark_eV": -4.4}, "Ge 4p": {"electrons_per_atom": 3.0, "centre_eV": -3.21, "lower_mark_eV": -6.1, "upper_mark_eV": -1.0}}, "states_at_the_fermi_level_per_eV_per_atom": 0.53, "mean_states_per_eV_per_atom_in_ranges_from_the_fermi_level": {"−1.5 to 0 eV": 0.43, "−0.3 to 0 eV": 0.41, "0 to 0.3 eV": 0.61, "0 to 1.5 eV": 0.46}, "shares_at_the_fermi_level_percent": {"Y 4d": 63, "Ge 4p": 18, "Pt 5d": 9, "Ge 4s": 2, "the rest": 8}, "states_at_the_fermi_level_per_eV_per_atom_of_its_element": {"Y 4d": 0.85, "Pt 5d": 0.25, "Ge 4s": 0.024, "Ge 4p": 0.24}}, "ground_state": {"method": "r²SCAN", "program": "our DFT code", "energy_above_hull_meV_per_atom": 20, "magnetic_order": "ferromagnetic", "kind_of_order_is_decided_in_this_method": false}, "notes_on_the_results": {"notes": ["Within 1.5 eV of the Fermi level the density of states, per eV and atom and averaged over about 0.1 eV, is highest (0.66) at +0.30 eV. It stays above half of that from −0.23 to +0.58 eV. Within 1.5 eV of the Fermi level it is lowest (0.20) at +0.80 eV.", "The remaining notes are on the crystal's structure and ground state.", "The magnetic order is undecided, since the lowest states are too close to rank with confidence. DFT often gives a metal weak moments that the real one lacks, so this one's may not be real."]}, "run_times": {"this_property": ["Our DFT code, r²SCAN single point with density of states (10 atoms, 9×9×9 k-mesh, 17×17×17 k-mesh for the density of states, spin-polarised): 4.0 min on 16 vCPUs (AMD EPYC)."]}}